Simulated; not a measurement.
{"formula": "RhPd4Pt5", "space_group": "P4/mmm", "property": "magnetocrystalline anisotropy and orbital moments", "method": {"name": "r²SCAN with spin–orbit coupling, in the projected form, by second variation, summed by tetrahedra", "program": "dft", "known_error": "On 20 ferromagnetic metals in our tests, given their measured structures and orders, it had the measured easy direction for 16 and the anisotropy constant within a factor of two for 10, but another order can reverse its sign. r²SCAN has no unique form for spins that can tilt. On 60 random magnets with small cells, in the DFT code but with smearing, older PAW data and coarser k-meshes, the spin–orbit part in its multicollinear form, which we trust less, differed from the projected form's by a median of 21%, and had the other sign for 6. In the projected form, second variation came within 10% of self-consistent runs for 56 of the 58 of those that had both."}, "notes": ["The anisotropy field is 2K/M, the magnetic hardness is √(K/μ₀M²), and the bound on the energy product is for a coercivity as large as that field.", "With so heavy an element, second variation can be a third off a self-consistent result.", "The anisotropy is for 0 K, and includes the dipolar energy. We haven't tested the orbital moments against measurements.", "An element's sites are numbered as they come in the structure.", "The remaining notes are on the crystal's structure and ground state.", "The magnetic orders were compared without spin–orbit coupling, which is strong on Rh, and can change which is lowest.", "r²SCAN can give a metal moments that are too large, or that the real one lacks, and can choose the wrong order."], "structure": {"cell": {"a": 2.759, "c": 19.704}, "sites": [["Rh", "1a", 0, 0, 0], ["Pd", "2g", 0, 0, 0.1986], ["Pd", "2g", 0, 0, 0.3998], ["Pt", "1d", 0.5, 0.5, 0.5], ["Pt", "2h", 0.5, 0.5, 0.097], ["Pt", "2h", 0.5, 0.5, 0.2996]], "relaxed_in": "r²SCAN", "starting_structure": "a calculated one from the Alexandria database"}, "values": {"anisotropy_constant_MJ_per_m3": 2.34, "anisotropy_energy_meV_per_magnetic_atom": 2.2, "easy_axis": "c", "direction_is_clear_of_the_k_point_error": true, "anisotropy_field_T": 20, "magnetic_hardness_parameter": 5.76, "bound_on_the_energy_product_kJ_per_m3": 18, "spin_magnetisation_T": 0.3, "orbital_moments_μB": {"spins along c": {"Rh": 0.048, "Pd1": 0.016, "Pd2": 0.002, "Pt1": 0.087, "Pt2": 0.091, "Pt3": 0.071}, "spins along [110]": {"Rh": 0.035, "Pd1": -0.008, "Pd2": -0.018, "Pt1": 0.124, "Pt2": 0.103, "Pt3": 0.109}}}, "ground_state": {"method": "r²SCAN", "program": "dft", "energy_above_hull_meV_per_atom": 2, "magnetic_order": "ferromagnetic"}, "notes_on_the_results": {"notes": ["Spin–orbit coupling is added to the collinear state by second variation. In r²SCAN the spin moments within atomic spheres are Rh 1.10, Pd1 0.31, Pd2 0.30, Pt1 0.31, Pt2 0.42, Pt3 0.26 μB. The magnetic atoms are taken to be those of Rh.", "The easy axis is c. Spins at right angles to it, along [110], cost 2.19 meV per magnetic atom more, so K = 2.34 MJ/m³, to within about 0.19 from the k-points and how they are summed.", "In meV per magnetic atom, the energy along [110] less that along c is made of +2.05 from spin–orbit coupling in second variation with smearing, +0.15 from removing the smearing and −0.01 from the dipolar fields between the atoms (without a sample's shape). Half the change in each element's spin–orbit energy is Rh −0.57, Pd −0.30, Pt +1.25. That splits what two elements cause together equally between them, and would add up to the first part if second order were exact. Here the shares add up to +0.38, which is far from it, so they are at best a rough guide to which element causes the anisotropy.", "Orbital moments are means over a site's atoms, projected on orthogonalised (Löwdin) atomic orbitals, in second variation, and positive where parallel to the atom's spin.", "The dipolar part is summed over the spin density of the run without spin–orbit coupling. It leaves out each atom's field on itself, taking an atom to be all the points that lie nearest to it.", "In its projected form, r²SCAN sees the spin density only along the direction that is being tested, so a tilt of the spins away from that direction has no exchange field.", "By the DFT code's own check, second variation's spin–orbit part may be off even in sign, through terms of higher order in the coupling or too coarse a k-mesh.", "The finest k-mesh has 6,534 points. The directions' energies are summed on it by tetrahedra, which have no smearing but converge more slowly with the k-mesh. The density, the spin and orbital moments and the elements' shares have a Gaussian smearing of 0.1 eV. The PAW data and the cutoff, of 627 eV, are the defaults of the DFT code."]}, "run_times": {"this_property": ["r²SCAN single point (10 atoms, 242 k-points, spin-polarised): 65 s on 4 vCPUs (Intel Xeon).", "NumPy and SciPy, dipolar sum over the spin density: 10 s on 4 vCPUs (Intel Xeon).", "r²SCAN single point with force-theorem magnetic anisotropy, continued from the converged state, 3 runs (10 atoms, 242 k-points, spin-polarised): from 2.7 min to 12 min (6,534-point k-mesh for the non-self-consistent bands) on 4 vCPUs (Intel Xeon), summing to 22 min.", "Together these used 92 vCPU-minutes."]}}